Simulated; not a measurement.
{"material": "amorphous SiO₂/largely crystalline HfO₂ with an oxide layer of 75% Ge and 25% Ce", "family": "dipole layers between amorphous silica and largely crystalline hafnia", "design": {"dopant": "Ge", "codopant": "Ce", "share": 25}, "added_cations_1e14_per_cm2": {"Ce": 1.81, "Ge": 5.44}, "method": "Learned potentials made this structure. NEP89 quenched the two films, and PET-MAD relaxed them, and then, with every mass set to 25 u, melted the middle of the stack at 5000 K, held it at 3200 K for 4.5 ps, cooled it to 1400 K in 9 ps and then to 100 K, and relaxed it. r²SCAN at 500 eV (PAW, Γ point, dipole correction) then relaxed it for up to 12 steps, towards 0.12 eV/Å. Atoms tagged 0 stayed where the potentials put them, and those tagged 2 moved as one body. The undoped stacks' and crystalline oxides' values were calculated beforehand in the DFT code, with the same PAW files. A threshold shift is the vacuum step of a blank, which is the same stack with a layer of HfO₂, less this stack's.", "check_against_measurements": "This method missed its check: for six elements, differences between mean shifts were 0.32 V off, where 0.25 was allowed and predicting no change gives 0.44. That supports a large change's direction, and not its size. The other quantities are unchecked. No measured shift was compared for Ce. No measured shift was compared for Ge.", "limits": "There is no silicon channel, gate metal or fixed charge, and the layer was put at the interface by hand. The potentials have no explicit long-range electrostatics. PET-MAD's energies favour large dipoles more than r²SCAN's do, so it probably exaggerates differences between layers. The slab's free faces can set its gap. The melt's height is fixed by an assumed volume for each oxide, which the added thickness mostly repeats.", "note": "This is one small glass. Its step scatters from glass to glass by 0.6 to 1.2 V, depending on the layer, so only the mean of many is a prediction. A state's shares are as the DFT code divides it among the atoms, and another division would give other shares.", "zero_of_the_shifts": "The blank only adds HfO₂ to HfO₂, which should shift nothing, yet its vacuum step lies 0.26 ± 0.05 V from that of the stack with no layer, for an unknown cause. So the zero of these shifts is unsure by about that much, and those from the blank were mostly more negative than the measured ones.", "threshold_shift_of_all_cells_V": {"mean": -0.281, "standard_error": 0.07, "cells": 121, "mean_from_the_stack_with_no_layer": -0.006}, "r2SCAN": {"vacuum_step_hafnia_less_silica_eV": -0.805, "slab_gap_eV": 1.055, "highest_filled_state_shares": {"O": 0.95, "Si": 0.0, "Hf": 0.05, "Ce": 0.0, "Ge": 0.0}, "lowest_empty_state_shares": {"O": 0.03, "Si": 0.0, "Hf": 0.0, "Ce": 0.97, "Ge": 0.0}, "threshold_shift_V": -0.812, "largest_force_left_eV_per_angstrom": 0.101, "dopants": {"Ce": {"effective_coordination_number": 3.89, "oxygen_bond_angstrom": 2.166, "share_of_its_oxygens_on_Si": 0.67, "share_of_its_oxygens_on_Hf": 0.44}, "Ge": {"effective_coordination_number": 4.3, "oxygen_bond_angstrom": 1.783, "share_of_its_oxygens_on_Si": 0.16, "share_of_its_oxygens_on_Hf": 0.8}}, "Si_O_Si_bridges": 42, "oxygens_on_one_Si": 12, "O_O_bonds": 0}, "structure_from_the_learned_potentials": {"cell_angstrom": [10.5, 10.5, 29.0], "elements": "O O O O Si O Si O O O O O Si O O Si Si Si O Si Si O O O Si O Si O O Si O O O Si O O O O O Si Si O O Si O O O O O Si Si O O O O O O Si Si O Si O O O Si Si O O Si O O Si O O Hf Hf O O O O O O O O O Hf Hf O Hf O Hf Hf Hf Hf O O Hf O Hf O O O O O O O O Hf Hf O Hf Hf Hf O O O Hf O O O O O O Hf O Hf O O O O O O Hf Hf O O O Hf O O O O Hf Hf O O Ce Ge O Ce O Ge O Ge O O O O O O O Ge Ge Ge O O O O", "tags": "101100001101111010111001000011101101111100010001011101000000111001010010112112121122211212111222212212111212222211222221211211111212212111122212111111111111111111111111", "positions_angstrom": [[3.023, 7.37, 10.393], [8.443, 6.073, 7.63], [4.813, 5.525, 10.009], [5.285, 9.704, 11.707], [9.724, 2.888, 8.111], [2.887, 0.908, 7.815], [4.263, 3.494, 6.783], [10.034, 6.24, 5.62], [8.58, 8.552, 11.702], [10.146, 0.729, 11.605], [4.219, 4.968, 6.116], [9.251, 6.395, 10.189], [3.497, 1.808, 9.072], [2.214, 4.938, 9.728], [8.658, 6.147, 12.814], [7.697, 0.242, 5.641], [9.736, 2.153, 10.981], [8.454, 5.959, 5.996], [6.648, 1.402, 11.145], [1.904, 3.738, 10.816], [3.332, 4.683, 13.48], [3.634, 6.554, 7.978], [2.22, 6.694, 5.814], [8.57, 2.883, 11.854], [1.938, 1.7, 6.729], [7.77, 4.581, 5.406], [6.352, 8.117, 5.9], [4.83, 7.526, 5.756], [7.39, 4.678, 9.464], [5.788, 0.205, 10.555], [6.154, 3.948, 11.617], [3.028, 2.708, 6.027], [8.922, 8.829, 8.796], [8.798, 5.384, 9.02], [8.655, 2.882, 6.924], [9.31, 1.967, 9.391], [6.337, 7.751, 13.81], [4.425, 5.753, 12.899], [2.637, 2.362, 10.332], [6.99, 2.635, 12.117], [7.491, 9.409, 8.284], [9.236, 10.458, 5.197], [0.541, 7.594, 7.714], [1.762, 8.227, 11.052], [6.641, 9.567, 5.168], [3.904, 3.24, 8.375], [10.012, 4.357, 8.746], [6.683, 9.796, 9.586], [6.643, 8.289, 7.483], [3.373, 6.035, 9.478], [6.273, 5.127, 10.55], [2.578, 9.338, 11.942], [7.672, 0.173, 7.275], [0.886, 7.3, 12.019], [0.144, 10.117, 7.482], [0.609, 8.67, 5.313], [5.844, 3.1, 6.612], [0.024, 8.908, 8.562], [0.727, 7.261, 6.114], [7.322, 1.73, 5.088], [8.402, 6.996, 11.425], [0.386, 3.296, 11.009], [0.895, 8.978, 9.905], [1.306, 0.767, 5.557], [0.179, 10.134, 5.852], [2.429, 9.601, 13.6], [0.671, 2.4, 7.53], [6.798, 6.609, 11.112], [3.73, 6.478, 6.38], [7.495, 7.1, 5.354], [4.62, 0.848, 9.654], [7.357, 3.101, 5.995], [7.908, 0.185, 18.412], [10.181, 5.33, 20.241], [7.448, 7.198, 23.483], [4.123, 6.775, 15.713], [0.21, 10.289, 17.864], [8.596, 1.948, 23.911], [5.361, 5.307, 15.477], [8.922, 3.699, 22.098], [8.681, 7.363, 19.27], [2.332, 6.549, 19.73], [3.345, 5.444, 23.909], [0.948, 3.695, 21.906], [0.909, 8.947, 23.864], [6.562, 0.545, 19.812], [0.454, 7.108, 19.643], [8.597, 8.946, 23.912], [9.287, 3.692, 19.449], [6.196, 3.7, 21.899], [6.818, 6.966, 19.756], [0.729, 0.382, 19.711], [9.592, 9.809, 12.92], [7.448, 3.698, 23.485], [3.351, 8.951, 23.908], [6.155, 8.949, 23.853], [4.787, 8.95, 22.378], [8.229, 8.875, 16.743], [10.039, 8.948, 22.389], [3.35, 1.948, 23.907], [5.094, 2.151, 20.251], [3.667, 3.698, 22.09], [8.722, 4.756, 17.611], [6.412, 0.545, 15.768], [3.629, 6.162, 17.454], [3.672, 7.199, 22.098], [5.712, 3.613, 18.152], [4.787, 1.95, 22.378], [7.451, 0.197, 23.485], [0.906, 1.95, 23.866], [10.039, 1.949, 22.39], [2.201, 3.697, 23.488], [9.977, 3.255, 16.138], [2.528, 0.907, 19.308], [8.92, 7.201, 22.093], [6.15, 5.449, 23.855], [2.201, 7.198, 23.489], [6.198, 7.197, 21.897], [0.95, 7.201, 21.904], [4.982, 8.425, 16.374], [3.67, 0.201, 22.091], [9.29, 8.114, 14.36], [10.115, 1.926, 20.296], [2.205, 0.198, 23.49], [7.498, 4.966, 20.009], [6.22, 9.672, 17.097], [10.363, 5.108, 15.213], [5.253, 0.491, 18.314], [4.948, 5.401, 20.116], [0.903, 5.452, 23.857], [6.652, 6.478, 17.842], [8.593, 5.451, 23.908], [4.784, 5.448, 22.38], [6.726, 4.653, 16.699], [6.155, 1.951, 23.852], [6.204, 8.946, 19.722], [3.261, 8.28, 14.151], [3.812, 2.077, 18.404], [0.082, 9.008, 20.285], [8.923, 0.198, 22.099], [0.949, 0.197, 21.909], [6.198, 0.197, 21.899], [8.821, 6.872, 17.322], [10.035, 5.451, 22.384], [2.964, 3.797, 18.901], [7.887, 6.134, 15.595], [0.577, 6.598, 14.108], [9.15, 10.373, 17.196], [8.306, 0.42, 13.738], [4.822, 7.772, 12.304], [7.871, 3.182, 15.686], [7.879, 7.082, 14.166], [3.691, 3.238, 14.093], [3.435, 5.44, 19.023], [0.238, 7.059, 17.645], [2.595, 5.632, 14.618], [10.46, 2.982, 17.971], [2.31, 4.379, 12.245], [0.856, 9.454, 13.912], [7.565, 2.442, 19.8], [6.574, 2.386, 13.634], [2.711, 2.04, 14.952], [7.535, 1.538, 14.889], [6.22, 3.697, 19.932], [1.041, 2.514, 15.104], [3.429, 1.855, 16.509], [9.143, 1.17, 16.019], [2.977, 0.55, 14.022]]}, "structure_after_r2SCAN": {"cell_angstrom": [10.5, 10.5, 29.0], "elements": "O O O O Si O Si O O O O O Si O O Si Si Si O Si Si O O O Si O Si O O Si O O O Si O O O O O Si Si O O Si O O O O O Si Si O O O O O O Si Si O Si O O O Si Si O O Si O O Si O O Hf Hf O O O O O O O O O Hf Hf O Hf O Hf Hf Hf Hf O O Hf O Hf O O O O O O O O Hf Hf O Hf Hf Hf O O O Hf O O O O O O Hf O Hf O O O O O O Hf Hf O O O Hf O O O O Hf Hf O O Ce Ge O Ce O Ge O Ge O O O O O O O Ge Ge Ge O O O O", "tags": "101100001101111010111001000011101101111100010001011101000000111001010010112112121122211212111222212212111212222211222221211211111212212111122212111111111111111111111111", "positions_angstrom": [[3.063, 7.4, 10.398], [8.443, 6.073, 7.63], [4.833, 5.523, 10.006], [5.286, 9.76, 11.717], [9.724, 2.888, 8.111], [2.887, 0.908, 7.815], [4.263, 3.494, 6.783], [10.034, 6.24, 5.62], [8.606, 8.577, 11.72], [10.169, 0.752, 11.617], [4.219, 4.968, 6.116], [9.243, 6.406, 10.202], [3.49, 1.815, 9.074], [2.232, 4.965, 9.753], [8.669, 6.19, 12.847], [7.697, 0.242, 5.641], [9.751, 2.174, 10.991], [8.454, 5.959, 5.996], [6.635, 1.452, 11.163], [1.919, 3.761, 10.838], [3.355, 4.76, 13.498], [3.634, 6.554, 7.978], [2.22, 6.694, 5.814], [8.586, 2.897, 11.868], [1.938, 1.7, 6.729], [7.77, 4.581, 5.406], [6.352, 8.117, 5.9], [4.83, 7.526, 5.756], [7.391, 4.693, 9.488], [5.801, 0.247, 10.556], [6.187, 3.989, 11.672], [3.028, 2.708, 6.027], [8.921, 8.83, 8.8], [8.799, 5.389, 9.027], [8.655, 2.882, 6.924], [9.319, 1.982, 9.405], [6.355, 7.787, 13.83], [4.453, 5.797, 12.868], [2.636, 2.378, 10.334], [7.011, 2.66, 12.161], [7.491, 9.409, 8.284], [9.236, 10.458, 5.197], [0.541, 7.594, 7.714], [1.793, 8.256, 11.046], [6.641, 9.567, 5.168], [3.904, 3.24, 8.375], [10.012, 4.357, 8.746], [6.691, 9.831, 9.586], [6.643, 8.289, 7.483], [3.398, 6.053, 9.49], [6.285, 5.15, 10.584], [2.589, 9.373, 11.948], [7.672, 0.173, 7.275], [0.926, 7.308, 12.004], [0.144, 10.117, 7.482], [0.609, 8.67, 5.313], [5.844, 3.1, 6.612], [0.024, 8.908, 8.562], [0.727, 7.261, 6.114], [7.322, 1.73, 5.088], [8.409, 7.022, 11.446], [0.398, 3.325, 11.035], [0.919, 8.989, 9.894], [1.306, 0.767, 5.557], [0.179, 10.134, 5.852], [2.451, 9.681, 13.607], [0.671, 2.4, 7.53], [6.802, 6.64, 11.136], [3.73, 6.478, 6.38], [7.495, 7.1, 5.354], [4.624, 0.867, 9.652], [7.357, 3.101, 5.995], [8.045, 0.405, 18.482], [10.275, 5.508, 20.285], [7.528, 7.395, 23.534], [4.191, 6.904, 15.767], [0.307, 10.456, 17.901], [8.675, 2.146, 23.962], [5.43, 5.454, 15.519], [9.002, 3.897, 22.149], [8.786, 7.498, 19.321], [2.419, 6.732, 19.763], [3.425, 5.642, 23.96], [1.028, 3.893, 21.956], [0.989, 9.145, 23.915], [6.674, 0.777, 19.854], [0.532, 7.29, 19.693], [8.677, 9.144, 23.962], [9.372, 3.865, 19.514], [6.276, 3.898, 21.95], [6.919, 7.128, 19.797], [0.8, 0.564, 19.756], [9.594, 9.855, 12.95], [7.528, 3.895, 23.536], [3.431, 9.149, 23.959], [6.235, 9.147, 23.904], [4.867, 9.148, 22.429], [8.33, 9.002, 16.842], [10.119, 9.146, 22.44], [3.43, 2.146, 23.958], [5.176, 2.345, 20.305], [3.747, 3.895, 22.141], [8.789, 4.872, 17.643], [6.534, 0.584, 15.907], [3.659, 6.266, 17.477], [3.751, 7.396, 22.149], [5.786, 3.789, 18.208], [4.867, 2.147, 22.429], [7.531, 0.394, 23.536], [0.986, 2.147, 23.917], [10.118, 2.146, 22.441], [2.28, 3.894, 23.539], [10.01, 3.365, 16.206], [2.626, 1.032, 19.388], [9.0, 7.399, 22.144], [6.23, 5.646, 23.906], [2.28, 7.395, 23.54], [6.277, 7.394, 21.948], [1.03, 7.398, 21.955], [5.05, 8.53, 16.455], [3.75, 0.398, 22.142], [9.304, 8.182, 14.374], [10.191, 2.11, 20.35], [2.285, 0.395, 23.541], [7.584, 5.15, 20.07], [6.295, 9.722, 17.278], [10.4, 5.224, 15.23], [5.362, 0.696, 18.372], [5.021, 5.572, 20.157], [0.983, 5.65, 23.908], [6.75, 6.625, 17.892], [8.673, 5.648, 23.959], [4.864, 5.645, 22.431], [6.795, 4.77, 16.742], [6.234, 2.148, 23.903], [6.352, 9.118, 19.56], [3.344, 8.402, 14.16], [3.876, 2.206, 18.459], [0.154, 9.196, 20.328], [9.003, 0.395, 22.15], [1.029, 0.394, 21.96], [6.278, 0.395, 21.949], [8.906, 7.004, 17.374], [10.114, 5.649, 22.435], [3.044, 3.94, 18.957], [7.958, 6.237, 15.648], [0.604, 6.695, 14.12], [9.235, 10.52, 17.25], [8.335, 0.467, 13.787], [4.834, 7.841, 12.342], [7.897, 3.275, 15.738], [7.901, 7.133, 14.196], [3.724, 3.34, 14.156], [3.499, 5.588, 19.075], [0.318, 7.201, 17.688], [2.63, 5.768, 14.595], [10.528, 3.109, 18.021], [2.342, 4.393, 12.268], [0.885, 9.443, 13.91], [7.646, 2.641, 19.848], [6.624, 2.407, 13.684], [2.734, 2.14, 15.009], [7.585, 1.593, 14.97], [6.29, 3.894, 19.987], [1.08, 2.655, 15.148], [3.452, 1.961, 16.562], [9.233, 1.283, 16.03], [2.932, 0.648, 14.045]]}, "run_times": ["melt and quench of 2 cells with the learned potential PET-MAD, 64 runs (168 atoms): 2,099 to 6,248 s each on 4 vCPUs (AMD EPYC, Intel Xeon).", "r²SCAN relaxation, 127 runs (168 atoms): 336 to 10,335 s each on 16 vCPUs (AMD EPYC, Intel Xeon).", "HSE06 single point, 4 runs (168 atoms): 605 to 1,280 s each on 16 vCPUs (AMD EPYC, Intel Xeon)."]}